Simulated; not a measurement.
{"formula": "MgFeIrO6", "space_group": "P-31c", "property": "magnetocrystalline anisotropy and orbital moments", "method": {"name": "r²SCAN with spin–orbit coupling, by second variation with a local stand-in for r²SCAN's exchange–correlation kernel in the spins' response", "program": "dft", "known_error": "On 20 ferromagnetic metals in our tests, given their measured structures and orders, it had the measured easy direction for 15 and the anisotropy constant within a factor of two for 10, but another order can reverse its sign."}, "notes": ["The finest k-mesh has 2,560 points, with 109 empty bands and a smearing of 0.1 eV.", "In the calculated order, spins are opposed in all of the Fe–Ir pairs at 3.60 Å and in none of the Fe–Fe pairs at 4.30 Å. The real crystal's pattern can be another.", "The remaining notes are on the crystal's structure and ground state.", "The magnetic orders were compared without spin–orbit coupling, which is strong on Ir, and can change which is lowest.", "r²SCAN+U can choose the wrong magnetic order, or give one to a crystal that really has none."], "caution": "The crystal's structure or ground state is in some doubt; see the notes after the results.", "structure": {"cell": {"a": 4.996, "c": 8.608}, "sites": [["Mg", "2c", "1/3", "2/3", 0.25], ["Fe", "2b", 0, 0, 0], ["Ir", "2d", "2/3", "1/3", 0.25], ["O", "12i", 0.0205, 0.3509, 0.6265]], "relaxed_in": "r²SCAN+U (U = 2.5 eV on Fe)", "starting_structure": "a calculated one from the Alexandria database"}, "values": {"anisotropy_constant_MJ_per_m3": null}, "ground_state": {"method": "r²SCAN+U", "program": "dft", "energy_above_hull_meV_per_atom": 122, "magnetic_order": "ferrimagnetic"}, "notes_on_the_results": {"notes": ["None of the figures below is given as a value, since it is an oxide or a halide that comes out as a metal, which is often false and then spoils the anisotropy.", "Spin–orbit coupling is added to the collinear state by second variation. In r²SCAN the spin moments within atomic spheres are Fe 3.75, Ir −0.63 μB. This calculation leaves out the U, so its moments and gap differ from the ground state's. The net spin moment gives μ₀M = 0.38 T. The magnetic atoms are taken to be those of Fe and Ir.", "The easy axis comes out as c. Spins at right angles to it, along [1 −1 0], cost 59132.95 meV per magnetic atom more, so K = 203696.87 MJ/m³, to within about 1.51 from the k-points and their smearing.", "Orbital moments within atomic spheres, in second variation, with the spins along c and then along [1 −1 0], and positive where parallel to the atom's spin: Fe 0.025 and −0.001; Ir −0.051 and −0.012 μB.", "The remaining notes are on the crystal's structure and ground state.", "The crystal comes out as a metal with its U, which suits insulators: a U favours moments, and an order of charges or orbitals that would open a gap can be missed.", "Spin–orbit coupling takes the ground state's density of states at the Fermi level from 0.28 to 0.35 per eV per atom."]}, "run_times": {"this_property": ["r²SCAN single point with force-theorem magnetic anisotropy, 2 runs (18 atoms, 320 k-points, spin-polarised): 47 s and 1.8 min (2,560-point k-mesh for the non-self-consistent bands) on 16 vCPUs (AMD EPYC).", "pymatgen, Ewald sums of magnetic dipoles: 2 s on 4 vCPUs (Intel Xeon).", "Together these used 42 vCPU-minutes."]}}